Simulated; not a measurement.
{"formula": "Ag7SnSe6", "space_group": "R3", "property": "relaxed structure and formation energy", "method": {"name": "r²SCAN", "program": "dft", "known_error": "On compounds other than oxides and halides in our tests, it missed measured formation enthalpies by 0.06 eV per atom and volumes by 1.6% on average. Its competing phases and elements may have used any of our builds. Put on one zero, their energies agreed within 0.13 meV per atom in nine of ten, but about one magnetic run in fifty ended in another state."}, "notes": ["The values with spin–orbit coupling rest on a further run, with no atom moved. All the others leave it out.", "The hull is built from a list of measured and predicted phases of these elements, in the same method. Most of those were relaxed by a learned potential and then loosely by DFT, which in a few left the potential's cell as it was.", "In our tests the cohesive energies of 22 transition metals missed by 0.4 eV per atom on average, and a compound carries its elements' errors in proportion.", "The states at the Fermi level are averaged over about 0.1 eV.", "A label such as Ag1 counts that element's sites, in the structure's order.", "The formation energy is relative to fcc Ag, grey Sn and trigonal Se.", "Our list of phases has no other structure of this formula, so none was compared."], "caution": "Some of these results are doubtful; see the notes after them.", "structure": {"cell": {"a": 7.32, "c": 20.405}, "sites": [["Ag", "3a", 0, 0, 0], ["Ag", "9b", -0.0038, 0.7629, 0.458], ["Ag", "9b", 0.0033, 0.2395, 0.8845], ["Sn", "3a", 0, 0, 0.6689], ["Se", "9b", 0.0626, 0.7291, 0.258], ["Se", "9b", 0.0642, 0.3312, 0.7463]], "relaxed_in": "r²SCAN", "before_relaxation": {"source": "a calculated one from the Alexandria database", "space_group": "R3", "cell": {"a": 7.354, "c": 21.092}, "sites": [["Ag", "3a", 0, 0, 0], ["Ag", "9b", 0.0007, 0.7604, 0.4702], ["Ag", "9b", 0.0147, 0.3087, 0.8885], ["Sn", "3a", 0, 0, 0.686], ["Se", "9b", 0.0321, 0.6821, 0.2738], ["Se", "9b", 0.0717, 0.3432, 0.759]]}}, "values": {"formation_energy_eV_per_atom": -0.13, "energy_above_hull_meV_per_atom": 80, "cohesive_energy_eV_per_atom": 2.88, "band_gap_eV": 0.0, "states_at_fermi_level_per_eV_per_atom": 0.68, "unenhanced_sommerfeld_coefficient_mJ_per_K2_per_mol_of_atoms": 1.61, "density_g_per_cm3": 7.09, "volume_Å3_per_atom": 22.55, "magnetic_order": "none", "formation_energy_with_spin_orbit_eV_per_atom": -0.128, "band_gap_with_spin_orbit_eV": 0.0, "states_at_fermi_level_with_spin_orbit_per_eV_per_atom": 0.66, "dimensions_of_bonding": 3, "is_polar": true, "nearest_neighbours_Å": {"Ag–Se": 2.64, "Sn–Se": 2.73}, "neighbours": {"Ag1": "6 Se (3 at 2.78 and 3 at 3.28 Å) and 3 Ag at 2.93 Å [AgSe₆ octahedron, uneven bonds, angles 79 to 100°]", "Ag2": "4 Se at 2.69 to 2.83 Å and 3 Ag (1 at 2.88 and 2 at 2.98 Å) [AgSe₄, with angles of 88 to 139°]", "Ag3": "4 Se at 2.64 to 2.88 Å and 4 Ag (1 at 2.88, 1 at 2.93 and 2 at 3.02 Å)", "Sn": "6 Se (3 at 2.73 and 3 at 2.75 Å) [SnSe₆ octahedron]", "Se1": "5 Ag (4 at 2.64 to 2.80 and 1 at 3.28 Å) and 1 Sn at 2.75 Å", "Se2": "5 Ag at 2.69 to 2.88 Å and 1 Sn at 2.73 Å"}, "shortest_distances_of_other_pairs_Å": {"Ag–Sn": 3.74}, "lowest_mixture_of_other_formulas": [{"formula": "Ag8SnSe6", "space_group": "Pmn2_1", "share_of_atoms": 0.893, "formation_energy_eV_per_atom": -0.212, "structure_is_from": "the Materials Project"}, {"formula": "AgSe2", "space_group": "Pnnm", "share_of_atoms": 0.071, "formation_energy_eV_per_atom": -0.088, "structure_is_by_analogy": true}, {"formula": "SnSe2", "space_group": "P-3m1", "share_of_atoms": 0.036, "formation_energy_eV_per_atom": -0.426, "structure_is_from": "the Materials Project"}], "energy_above_that_mixture_meV_per_atom": 80}, "notes_on_the_results": {"notes": ["DFT reaches this structure both by itself and after a learned potential has taken the relaxation's first steps. No distortion of lower symmetry was looked for, except any that an order of spins or orbitals brings, so the crystal may be unstable against one.", "The crystal's relaxation moved far from the starting structure.", "Through its 6 Se, Ag1 shares edges with 6 Ag and 3 Sn, and corners with 12 Ag (Ag–Se–Ag 116 to 169°). Through their 4 Se, Ag2 and Ag3 each share edges with 4 Ag and 1 Sn, and corners with 8 Ag (Ag–Se–Ag 67 to 169°) and 2 Sn. Through its 6 Se, Sn shares edges with 9 Ag, and corners with 12 Ag.", "No lower state came from starting with parallel spins."]}, "run_times": {"relaxation_and_ground_state": ["The learned potential PET-MAD, first guess at the structure, which DFT may not use (14 atoms): 13 s on 4 vCPUs (Intel Xeon).", "r²SCAN single point, 3 runs (14 atoms): from 25 s (100 k-points, light settings) to 30 s (3×3×3 k-mesh, spin-polarised) on 4 vCPUs (Intel Xeon), summing to 83 s.", "r²SCAN single point, 3 runs (14 atoms): from 10 s (100 k-points, spin-polarised, light settings) to 28 s (324 k-points) on 16 vCPUs (Intel Xeon), summing to 51 s.", "r²SCAN relaxation, 3 runs (14 atoms): from 42 s (4×4×4 k-mesh, spin-polarised, 8 steps) to 51 s (5×5×5 k-mesh, 5 steps) on 16 vCPUs (Intel Xeon), summing to 2.3 min.", "r²SCAN single point with band energies (14 atoms, 162 k-points, bands at 145 k-points): 26 s on 16 vCPUs (AMD EPYC).", "r²SCAN single point with density of states (14 atoms, 4×4×4 k-mesh, 8×8×8 k-mesh for the density of states): 18 s on 16 vCPUs (Intel Xeon).", "r²SCAN+SOC single point with density of states (14 atoms, 4×4×4 k-mesh, 8×8×8 k-mesh for the density of states): 55 s on 16 vCPUs (Intel Xeon).", "Together these used 83 vCPU-minutes."]}}